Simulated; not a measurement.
{"series": "A molecule breaks one of a surface atom's bonds (the etchant: HF; the surface: amorphous Si₂N₂O with 1.7 NH₂, 3.4 OH and 3.4 NH per nm²; the site: 2; the bond: to *N (a back bond); the atom's end groups: F; the atom's bonds to the solid: 3)", "what_changes": "the proton's relay", "about": "These values are gathered from the members' own records, and the series may have further members that aren't given here. A pair of members is compared in the methods that have both. The methods disagree on it if two put it in opposite orders, each by more than any stated margin, and it's otherwise too close to tell if one is within that margin. Signs are counted likewise. A percentage is null where the mean size is within the margin. Agreement between methods doesn't show that they're right.", "quantities": [{"quantity": "the barrier from the lowest earlier minimum on the surface to the saddle, in eV", "methods_and_checks": ["Plane-wave PAW DFT on slabs in VASP 6.6.1, with no zero-point terms. A learned potential proposed the structures, r²SCAN+rVV10 converged them, and any other method is a single point on those. Where 17 saddles from the same search were set against experiments, mostly for small molecules on silicon and metals, r²SCAN+rVV10's energy from the gas was off by 0.38 eV on average (70% of their mean size), and too low in 16. Against seven measured activation energies of eliminations from silanes, halodisilanes and germanes in the gas, r²SCAN+rVV10 with zero-point terms was off by 0.18 eV on average (8%), and missed our mark on the changes between like reactions (0.28 eV off, or about 100% of their mean size). On those molecules ωB97M-V (7%) and CCSD(T) (5%) met our marks. The highest step of one atom's removal didn't predict the measured activation energies of eight whole etches of Si and SiO₂, and missed our mark. Three of those, all by halogens or their atoms, had a stage for which no path to a stable product was found, and the other five were off by 0.8 eV on average (about 80%). These checks, and any counts of repeated searches, are from calculations in our DFT code, another code. The quickest 26 of 28 steps that were searched afresh in both codes had the same sort of outcome, though in one a search found only a part of the path. Their r²SCAN+rVV10 barriers and other energies differed by a mean 0.018 eV (under 2%), and by at most 0.05 eV but for two reaction energies (0.13 and 0.28 eV), whose searches probably found different products. The other 2 weren't compared. RPBE has no dispersion term, so can put a state that dispersion binds, as it does a large adsorbed molecule, far too high. The methods' agreement is therefore also counted without it."], "members": [{"member": "HF", "note": "No path was found."}, {"member": "H₂O", "note": "No path was found."}, {"member": "NH₃", "note": "Its own record lists a doubt. It counts from an adsorbed form off the path, in which one gas lies 6.1 Å from the nearest of the surface's reacting atoms, and 0.55 eV of it in r²SCAN+rVV10 is only the rise from there to the path's start. In its adsorbed complex a proton is shared or has passed to a base. Its path passes a lower adduct in which the bond stays as a dative one (intermediate 3, 0.31 eV below the product in r²SCAN+rVV10 with the relay still bound, and perhaps far less without it), and like steps that are written as additions stop at that adduct.", "r²SCAN+rVV10": 1.11, "HSE06-D3(BJ)": 1.24, "rev-vdW-DF2": 1.18, "RPBE": 1.4}, {"member": "a group of the surface", "note": "No stable product was found."}, {"member": "none", "note": "Its own record lists a doubt.", "r²SCAN+rVV10": 1.47, "HSE06-D3(BJ)": 1.57, "rev-vdW-DF2": 1.46, "RPBE": 1.57}], "agreement": {"margin": 0.03, "all methods but RPBE": {"on_each_member's_sign": {"agree": 2, "disagree": 0}, "on_each_pair's_order": {"agree": 1, "disagree": 0}}, "all methods": {"on_each_member's_sign": {"agree": 2, "disagree": 0}, "on_each_pair's_order": {"agree": 1, "disagree": 0}}, "HSE06-D3(BJ) against r²SCAN+rVV10": {"on_each_member's_sign": {"agree": 2, "disagree": 0}, "on_each_pair's_order": {"agree": 1, "disagree": 0}, "mean_difference": 0.115, "mean_absolute_difference_as_percent_of_the_mean_size": 8.9, "mean_absolute_difference_in_changes_between_members_as_percent_of_their_mean_size": 8.3}, "rev-vdW-DF2 against r²SCAN+rVV10": {"on_each_member's_sign": {"agree": 2, "disagree": 0}, "on_each_pair's_order": {"agree": 1, "disagree": 0}, "mean_difference": 0.03, "mean_absolute_difference_as_percent_of_the_mean_size": 3.1, "mean_absolute_difference_in_changes_between_members_as_percent_of_their_mean_size": 22.2}, "RPBE against r²SCAN+rVV10": {"on_each_member's_sign": {"agree": 2, "disagree": 0}, "on_each_pair's_order": {"agree": 1, "disagree": 0}, "mean_difference": 0.195, "mean_absolute_difference_as_percent_of_the_mean_size": 15.1, "mean_absolute_difference_in_changes_between_members_as_percent_of_their_mean_size": 52.8}}}, {"quantity": "the largest rise on the whole way from the reactants to the products, any desorption included, in eV", "methods_and_checks": ["Plane-wave PAW DFT on slabs in VASP 6.6.1, with no zero-point terms. A learned potential proposed the structures, r²SCAN+rVV10 converged them, and any other method is a single point on those. Where 17 saddles from the same search were set against experiments, mostly for small molecules on silicon and metals, r²SCAN+rVV10's energy from the gas was off by 0.38 eV on average (70% of their mean size), and too low in 16. Against seven measured activation energies of eliminations from silanes, halodisilanes and germanes in the gas, r²SCAN+rVV10 with zero-point terms was off by 0.18 eV on average (8%), and missed our mark on the changes between like reactions (0.28 eV off, or about 100% of their mean size). On those molecules ωB97M-V (7%) and CCSD(T) (5%) met our marks. The highest step of one atom's removal didn't predict the measured activation energies of eight whole etches of Si and SiO₂, and missed our mark. Three of those, all by halogens or their atoms, had a stage for which no path to a stable product was found, and the other five were off by 0.8 eV on average (about 80%). These checks, and any counts of repeated searches, are from calculations in our DFT code, another code. The quickest 26 of 28 steps that were searched afresh in both codes had the same sort of outcome, though in one a search found only a part of the path. Their r²SCAN+rVV10 barriers and other energies differed by a mean 0.018 eV (under 2%), and by at most 0.05 eV but for two reaction energies (0.13 and 0.28 eV), whose searches probably found different products. The other 2 weren't compared. RPBE has no dispersion term, so can put a state that dispersion binds, as it does a large adsorbed molecule, far too high. The methods' agreement is therefore also counted without it."], "members": [{"member": "HF", "note": "No path was found."}, {"member": "H₂O", "note": "No path was found."}, {"member": "NH₃", "note": "Its own record lists a doubt. It counts from an adsorbed form off the path, in which one gas lies 6.1 Å from the nearest of the surface's reacting atoms, and 0.55 eV of it in r²SCAN+rVV10 is only the rise from there to the path's start. In its adsorbed complex a proton is shared or has passed to a base. Its path passes a lower adduct in which the bond stays as a dative one (intermediate 3, 0.31 eV below the product in r²SCAN+rVV10 with the relay still bound, and perhaps far less without it), and like steps that are written as additions stop at that adduct.", "r²SCAN+rVV10": 1.11, "HSE06-D3(BJ)": 1.24, "rev-vdW-DF2": 1.18, "RPBE": 1.4}, {"member": "a group of the surface", "note": "No stable product was found."}, {"member": "none", "note": "Its own record lists a doubt.", "r²SCAN+rVV10": 1.47, "HSE06-D3(BJ)": 1.57, "rev-vdW-DF2": 1.46, "RPBE": 1.57}], "agreement": {"margin": 0.03, "all methods but RPBE": {"on_each_member's_sign": {"agree": 2, "disagree": 0}, "on_each_pair's_order": {"agree": 1, "disagree": 0}}, "all methods": {"on_each_member's_sign": {"agree": 2, "disagree": 0}, "on_each_pair's_order": {"agree": 1, "disagree": 0}}, "HSE06-D3(BJ) against r²SCAN+rVV10": {"on_each_member's_sign": {"agree": 2, "disagree": 0}, "on_each_pair's_order": {"agree": 1, "disagree": 0}, "mean_difference": 0.115, "mean_absolute_difference_as_percent_of_the_mean_size": 8.9, "mean_absolute_difference_in_changes_between_members_as_percent_of_their_mean_size": 8.3}, "rev-vdW-DF2 against r²SCAN+rVV10": {"on_each_member's_sign": {"agree": 2, "disagree": 0}, "on_each_pair's_order": {"agree": 1, "disagree": 0}, "mean_difference": 0.03, "mean_absolute_difference_as_percent_of_the_mean_size": 3.1, "mean_absolute_difference_in_changes_between_members_as_percent_of_their_mean_size": 22.2}, "RPBE against r²SCAN+rVV10": {"on_each_member's_sign": {"agree": 2, "disagree": 0}, "on_each_pair's_order": {"agree": 1, "disagree": 0}, "mean_difference": 0.195, "mean_absolute_difference_as_percent_of_the_mean_size": 15.1, "mean_absolute_difference_in_changes_between_members_as_percent_of_their_mean_size": 52.8}}}, {"quantity": "the saddle's energy from the gas, in eV", "methods_and_checks": ["Plane-wave PAW DFT on slabs in VASP 6.6.1, with no zero-point terms. A learned potential proposed the structures, r²SCAN+rVV10 converged them, and any other method is a single point on those. Where 17 saddles from the same search were set against experiments, mostly for small molecules on silicon and metals, r²SCAN+rVV10's energy from the gas was off by 0.38 eV on average (70% of their mean size), and too low in 16. Against seven measured activation energies of eliminations from silanes, halodisilanes and germanes in the gas, r²SCAN+rVV10 with zero-point terms was off by 0.18 eV on average (8%), and missed our mark on the changes between like reactions (0.28 eV off, or about 100% of their mean size). On those molecules ωB97M-V (7%) and CCSD(T) (5%) met our marks. The highest step of one atom's removal didn't predict the measured activation energies of eight whole etches of Si and SiO₂, and missed our mark. Three of those, all by halogens or their atoms, had a stage for which no path to a stable product was found, and the other five were off by 0.8 eV on average (about 80%). These checks, and any counts of repeated searches, are from calculations in our DFT code, another code. The quickest 26 of 28 steps that were searched afresh in both codes had the same sort of outcome, though in one a search found only a part of the path. Their r²SCAN+rVV10 barriers and other energies differed by a mean 0.018 eV (under 2%), and by at most 0.05 eV but for two reaction energies (0.13 and 0.28 eV), whose searches probably found different products. The other 2 weren't compared. RPBE has no dispersion term, so can put a state that dispersion binds, as it does a large adsorbed molecule, far too high. The methods' agreement is therefore also counted without it."], "members": [{"member": "HF", "note": "No path was found."}, {"member": "H₂O", "note": "No path was found."}, {"member": "NH₃", "note": "Its own record lists a doubt. In its adsorbed complex a proton is shared or has passed to a base. Its path passes a lower adduct in which the bond stays as a dative one (intermediate 3, 0.31 eV below the product in r²SCAN+rVV10 with the relay still bound, and perhaps far less without it), and like steps that are written as additions stop at that adduct.", "r²SCAN+rVV10": -0.62, "HSE06-D3(BJ)": -0.38, "rev-vdW-DF2": -0.48, "RPBE": 0.51}, {"member": "a group of the surface", "note": "No stable product was found."}, {"member": "none", "note": "Its own record lists a doubt.", "r²SCAN+rVV10": 0.64, "HSE06-D3(BJ)": 0.81, "rev-vdW-DF2": 0.67, "RPBE": 1.09}], "agreement": {"margin": 0.03, "all methods but RPBE": {"on_each_member's_sign": {"agree": 2, "disagree": 0}, "on_each_pair's_order": {"agree": 1, "disagree": 0}}, "all methods": {"on_each_member's_sign": {"agree": 1, "disagree": 1}, "on_each_pair's_order": {"agree": 1, "disagree": 0}}, "HSE06-D3(BJ) against r²SCAN+rVV10": {"on_each_member's_sign": {"agree": 2, "disagree": 0}, "on_each_pair's_order": {"agree": 1, "disagree": 0}, "mean_difference": 0.205, "mean_absolute_difference_as_percent_of_the_mean_size": 32.5, "mean_absolute_difference_in_changes_between_members_as_percent_of_their_mean_size": 5.6}, "rev-vdW-DF2 against r²SCAN+rVV10": {"on_each_member's_sign": {"agree": 2, "disagree": 0}, "on_each_pair's_order": {"agree": 1, "disagree": 0}, "mean_difference": 0.085, "mean_absolute_difference_as_percent_of_the_mean_size": 13.5, "mean_absolute_difference_in_changes_between_members_as_percent_of_their_mean_size": 8.7}, "RPBE against r²SCAN+rVV10": {"on_each_member's_sign": {"agree": 1, "disagree": 1}, "on_each_pair's_order": {"agree": 1, "disagree": 0}, "mean_difference": 0.79, "mean_absolute_difference_as_percent_of_the_mean_size": 125.4, "mean_absolute_difference_in_changes_between_members_as_percent_of_their_mean_size": 54.0}}}, {"quantity": "the adsorption energy, in eV", "methods_and_checks": ["Plane-wave PAW DFT on slabs in VASP 6.6.1, with no zero-point terms. A learned potential proposed the structures, r²SCAN+rVV10 converged them, and any other method is a single point on those. Where 17 saddles from the same search were set against experiments, mostly for small molecules on silicon and metals, r²SCAN+rVV10's energy from the gas was off by 0.38 eV on average (70% of their mean size), and too low in 16. Against seven measured activation energies of eliminations from silanes, halodisilanes and germanes in the gas, r²SCAN+rVV10 with zero-point terms was off by 0.18 eV on average (8%), and missed our mark on the changes between like reactions (0.28 eV off, or about 100% of their mean size). On those molecules ωB97M-V (7%) and CCSD(T) (5%) met our marks. The highest step of one atom's removal didn't predict the measured activation energies of eight whole etches of Si and SiO₂, and missed our mark. Three of those, all by halogens or their atoms, had a stage for which no path to a stable product was found, and the other five were off by 0.8 eV on average (about 80%). These checks, and any counts of repeated searches, are from calculations in our DFT code, another code. The quickest 26 of 28 steps that were searched afresh in both codes had the same sort of outcome, though in one a search found only a part of the path. Their r²SCAN+rVV10 barriers and other energies differed by a mean 0.018 eV (under 2%), and by at most 0.05 eV but for two reaction energies (0.13 and 0.28 eV), whose searches probably found different products. The other 2 weren't compared. RPBE has no dispersion term, so can put a state that dispersion binds, as it does a large adsorbed molecule, far too high. The methods' agreement is therefore also counted without it."], "members": [{"member": "HF", "note": "Its own record lists a doubt.", "r²SCAN+rVV10": -1.54, "HSE06-D3(BJ)": -1.41, "rev-vdW-DF2": -1.47, "RPBE": -0.85}, {"member": "H₂O", "note": "Its own record lists a doubt.", "r²SCAN+rVV10": -1.56, "HSE06-D3(BJ)": -1.44, "rev-vdW-DF2": -1.47, "RPBE": -0.78}, {"member": "NH₃", "note": "Its own record lists a doubt. In its adsorbed complex a proton is shared or has passed to a base. Its path passes a lower adduct in which the bond stays as a dative one (intermediate 3, 0.31 eV below the product in r²SCAN+rVV10 with the relay still bound, and perhaps far less without it), and like steps that are written as additions stop at that adduct.", "r²SCAN+rVV10": -1.73, "HSE06-D3(BJ)": -1.62, "rev-vdW-DF2": -1.66, "RPBE": -0.88}, {"member": "a group of the surface", "note": "Its own record lists a doubt.", "r²SCAN+rVV10": -0.83, "HSE06-D3(BJ)": -0.76, "rev-vdW-DF2": -0.79, "RPBE": -0.48}, {"member": "none", "note": "Its own record lists a doubt.", "r²SCAN+rVV10": -0.83, "HSE06-D3(BJ)": -0.76, "rev-vdW-DF2": -0.79, "RPBE": -0.48}], "agreement": {"margin": 0.03, "all methods but RPBE": {"on_each_member's_sign": {"agree": 5, "disagree": 0}, "on_each_pair's_order": {"agree": 8, "disagree": 0, "too_close_to_tell": 2}}, "all methods": {"on_each_member's_sign": {"agree": 5, "disagree": 0}, "on_each_pair's_order": {"agree": 7, "disagree": 0, "too_close_to_tell": 3}}, "HSE06-D3(BJ) against r²SCAN+rVV10": {"on_each_member's_sign": {"agree": 5, "disagree": 0}, "on_each_pair's_order": {"agree": 8, "disagree": 0, "too_close_to_tell": 2}, "mean_difference": 0.1, "mean_absolute_difference_as_percent_of_the_mean_size": 7.7, "mean_absolute_difference_in_changes_between_members_as_percent_of_their_mean_size": 6.7}, "rev-vdW-DF2 against r²SCAN+rVV10": {"on_each_member's_sign": {"agree": 5, "disagree": 0}, "on_each_pair's_order": {"agree": 8, "disagree": 0, "too_close_to_tell": 2}, "mean_difference": 0.062, "mean_absolute_difference_as_percent_of_the_mean_size": 4.8, "mean_absolute_difference_in_changes_between_members_as_percent_of_their_mean_size": 5.1}, "RPBE against r²SCAN+rVV10": {"on_each_member's_sign": {"agree": 5, "disagree": 0}, "on_each_pair's_order": {"agree": 7, "disagree": 0, "too_close_to_tell": 3}, "mean_difference": 0.604, "mean_absolute_difference_as_percent_of_the_mean_size": 46.5, "mean_absolute_difference_in_changes_between_members_as_percent_of_their_mean_size": 56.5}}}]}